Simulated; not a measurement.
{"formula": "PbCeAg2Br8", "space_group": "P-1", "property": "spin–orbit splittings at the band edges", "method": {"name": "r²SCAN with spin–orbit coupling", "program": "dft", "known_error": "In our tests on 11 semiconductors with no atom heavier than tellurium, r²SCAN's split-off energies were typically 5% under the measured ones (in Carrier and Wei, arXiv:cond-mat/0403409), while its gaps are usually too narrow, and its spin splittings have had only one test against measurement (Sakano et al., arXiv:1205.3005)."}, "notes": ["The bands, and so the gap, were made self-consistent with spin–orbit coupling, with no atom moved.", "The crystal has an inversion, which with time reversal keeps every level twofold, so no band's spins are split.", "Coordinates of k are in the reciprocal axes of the conventional cell.", "The remaining notes are on the crystal's structure and ground state.", "r²SCAN leaves the 4f electron of trivalent Ce at the Fermi level, which can make an insulator a metal. A partly filled 4f shell has several states in r²SCAN, and a calculation can end in one that is up to 0.1 eV per atom above the lowest.", "r²SCAN+rVV10 puts Cu's and Ag's filled d levels too high, so such a compound's gap is typically 1 to 2 eV too narrow, and can close."], "caution": "The crystal's structure or ground state is in some doubt; see the notes after the results.", "structure": {"cell": {"a": 6.784, "b": 6.829, "c": 8.808, "alpha": 108.51, "beta": 90.1, "gamma": 101.15}, "sites": [["Ag", "2i", 0.5022, 0.7064, 0.1911], ["Pb", "1a", 0, 0, 0], ["Ce", "1b", 0, 0, 0.5], ["Br", "2i", 0.0849, 0.7243, 0.1995], ["Br", "2i", 0.1294, 0.7658, 0.6741], ["Br", "2i", 0.3813, 0.2411, 0.5158], ["Br", "2i", 0.4154, 0.2592, 0.0883]], "relaxed_in": "r²SCAN+rVV10", "starting_structure": "a calculated one from the Alexandria database"}, "values": {"r²SCAN_gap_without_the_coupling_eV": 0.42, "r²SCAN_gap_with_the_coupling_eV": 0.34, "valence_top_at": "zone-boundary point k = (0.5, 0, −0.5)", "conduction_bottom_at": "zone-boundary point k = (0, 0.5, 0)", "valence_spin_splitting_meV": 0, "valence_spin_splitting_coefficient_α_eV_Å": 0, "conduction_spin_splitting_meV": 0, "conduction_spin_splitting_coefficient_α_eV_Å": 0}, "ground_state": {"method": "r²SCAN+rVV10", "program": "dft", "energy_above_hull_meV_per_atom": 43, "magnetic_order": "none"}, "notes_on_the_results": {"notes": ["Without the coupling, neither edge is a threefold level that lies clear of the other bands, so no split-off energy is given.", "The remaining notes are on the crystal's structure and ground state.", "Its Ce comes out tetravalent, with no moment, which is doubtful in a compound without N, O, F or Cl: in our tests Ce was trivalent in all 30 such compounds that had a gap and a measured structure, though most of their formulas ask for that. So the real crystal, if it exists, may have moments on Ce, and then a narrower gap or none, whatever the method's usual error."]}, "run_times": {"this_property": ["r²SCAN single point (12 atoms, 24 k-points): 17 s on 4 vCPUs (Intel Xeon).", "r²SCAN single point (12 atoms, 120 k-points): 18 s on 16 vCPUs (Intel Xeon).", "r²SCAN single point with band energies, 2 runs (12 atoms, 72 k-points): 10 s (bands at 39 k-points) and 23 s (bands at 196 k-points) on 16 vCPUs.", "r²SCAN+SOC single point with band energies (12 atoms, 48 k-points, with a search for the band edges over many further k-points): 39 s on 16 vCPUs (Intel Xeon).", "Together these used 25 vCPU-minutes."]}}